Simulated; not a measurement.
{"formula": "BaTiO3", "space_group": "Pm-3m", "property": "Seebeck coefficient against doping and temperature", "of": {"carriers": "electrons"}, "method": {"name": "Boltzmann equation at a constant relaxation time, on HSE06's bands with spin–orbit coupling, as our own script fitted them to its levels and r²SCAN's", "program": "The DFT code and BoltzTraP2 26.3.1", "known_error": "In our only tests with gaps over 1 eV in r²SCAN, on three oxides and TiCoSb, whose gaps reach 2.2 eV, it fell short of all 14 measured coefficients, typically by a third."}, "notes": ["BoltzTraP2 interpolated the bands from 167 k-points that symmetry leaves distinct, and misses further points near the edges by about 1 meV.", "Each mass is that of one parabolic band with as many electrons and the same conductivity or Seebeck coefficient.", "While one sign of carrier conducts, the coefficient depends on how the relaxation time changes with energy, and not on its length. The second set of values has scattering in proportion to the density of states, which in doped crystals missed measurements by more, nearly always falling short, and sometimes had the wrong sign.", "Doping only moves the Fermi level in the static crystal's bands, which is crude at 10²¹ per cm³. Phonon drag and polarons are left out, and whether the crystal can be so doped or so heated isn't calculated.", "The remaining notes are on the crystal's structure and ground state.", "A measured crystal that otherwise matches it is reported with a distortion to a lower symmetry, which the calculated one lacks.", "The crystal lies 9 meV per atom above another structure of this formula, a measured one (COD 9016624) in space group R3m.", "A real form can lie above another if it is made at high pressure or temperature. DFT can also misrank two forms, as r²SCAN puts rutile above anatase, and hcp Co above bcc.", "The gap in r²SCAN is typically 20 to 30% too narrow, by our tests."], "caution": "Some of these results are doubtful; see the notes after them.", "structure": {"cell": {"a": 3.994}, "sites": [["Ba", "1a", 0, 0, 0], ["Ti", "1b", 0.5, 0.5, 0.5], ["O", "3c", 0, 0.5, 0.5]], "relaxed_in": "r²SCAN", "starting_structure": "a calculated one from the Materials Project"}, "values": {"net_doping_per_cm3": [1e+18, 1e+19, 1e+20, 1e+21], "seebeck_coefficient_microvolt_per_K": {"300 K": [-601, -404, -218, -80], "600 K": [-704, -506, -311, -134], "900 K": [-755, -557, -360, -171]}, "seebeck_coefficient_with_scattering_by_density_of_states_microvolt_per_K": {"300 K": [-521, -326, -153, -50], "600 K": [-637, -439, -249, -101], "900 K": [-702, -504, -310, -140]}, "conductivity_over_relaxation_time_1e18_per_ohm_m_s": {"300 K": [0.04, 0.4, 4.0, 39], "600 K": [0.039, 0.39, 3.9, 37], "900 K": [0.037, 0.37, 3.7, 36]}, "fermi_level_above_the_conduction_band_bottom_eV": {"300 K": [-0.11, -0.05, 0.02, 0.15], "600 K": [-0.28, -0.16, -0.04, 0.13], "900 K": [-0.48, -0.3, -0.11, 0.1]}, "conductivity_mass_in_electron_masses": {"300 K": [0.71, 0.71, 0.71, 0.73], "600 K": [0.73, 0.73, 0.73, 0.75], "900 K": [0.75, 0.75, 0.75, 0.78]}, "seebeck_mass_in_electron_masses": {"300 K": [2.3, 2.3, 2.4, 2.8], "600 K": [2.6, 2.6, 2.6, 2.6], "900 K": [2.5, 2.5, 2.5, 2.5]}, "highest_power_factor_over_relaxation_time_1e10_W_per_m_K2_s": {"300 K": 26, "600 K": 68, "900 K": 110}, "doping_at_that_power_factor_per_cm3": {"300 K": 6e+20, "600 K": 9e+20, "900 K": 1e+21}, "seebeck_coefficient_at_that_power_factor_microvolt_per_K": {"300 K": -102, "600 K": -142, "900 K": -171}, "gap_of_these_bands_eV": 3.2}, "ground_state": {"method": "r²SCAN", "program": "dft", "energy_above_hull_meV_per_atom": 9, "magnetic_order": "none"}, "notes_on_the_results": {"notes": ["The bands are r²SCAN's, corrected by a fit to HSE06's own levels at 58 k-points. Near the edges the fit misses a point that is left out of it by about 1 meV, on average.", "The bands have a gap of 3.20 eV, against a gap of 2.16 eV in r²SCAN with spin–orbit coupling.", "Within 0.3 eV of their bottom, the conduction bands have minima at Γ (one valley, shared by 2 bands) and at Γ (one valley, 0.03 eV higher).", "The highest power factor is sought among the dopings of 10¹⁷ to 10²¹ per cm³ that give the coefficient the carriers' own sign, and leave the Fermi level within 0.5 eV of the gap. At 900 K it is still rising at one of those limits."]}, "run_times": {"this_property": ["r²SCAN+SOC single point with band energies, 4 runs (5 atoms, 128 k-points): from 6 s (bands at 5 k-points) to 22 s (bands at 40 k-points) on 4 vCPUs, summing to 57 s.", "r²SCAN+SOC single point with band energies (5 atoms, 128 k-points, bands at 124 k-points): 10 s on 16 vCPUs (AMD EPYC).", "Gaussian-process model of a hybrid's correction to the bands, 3 runs: 1 to 2 s each on 4 vCPUs (AMD EPYC), summing to 4 s.", "HSE06+SOC single point with band energies, 2 runs (5 atoms, 5×5×5 k-mesh, light settings): 4.0 min (bands at 20 k-points) and 5.2 min (bands at 28 k-points) on 16 vCPUs (AMD EPYC).", "BoltzTraP2, band interpolation and Boltzmann transport (5 atoms, 7 bands, 167 irreducible k-points): 7 s on 4 vCPUs (AMD EPYC).", "BoltzTraP2, band interpolation and search for valleys (5 atoms, 7 bands, 167 irreducible k-points): 4 s on 4 vCPUs (AMD EPYC).", "Together these used 2.6 vCPU-hours."]}}